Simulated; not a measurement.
{"series": "Co through openings in graphene", "what_changes": "the opening", "about": "These values are gathered from the members' own records, and the series may have further members that aren't given here. A pair of members is compared in the methods that have both. The methods disagree on it if two put it in opposite orders, each by more than any stated margin, and it's otherwise too close to tell if one is within that margin. Signs are counted likewise. A percentage is null where the mean size is within the margin. Agreement between methods doesn't show that they're right.", "quantities": [{"quantity": "the barrier for one neutral atom to pass through, from where it lands on the upper face (0 where it falls into the opening; a low one can hide a deep trap, as it leaves out the energy to get away), in eV"}, {"quantity": "the atom's binding energy in the deepest minimum that was found at the opening with the sheet's atoms in their places, from the free atom (positive where it binds), in eV", "methods_and_checks": ["Plane-wave PAW DFT in our DFT code, on a neutral, free-standing sheet. r²SCAN+rVV10 (in TaS₂ and NbS₂, rev-vdW-DF2) relaxed the minima and paths, which the learned potential PET-MAD-S 1.6 proposed, and the other functionals are single points at its structures. The barriers are unchecked, as we found no measured one for a metal's passage through a known opening. Against related measurements, mostly on supported sheets or bulk crystals, r²SCAN+rVV10 missed two of our marks. Taking a top under the free atom's energy plus 0.3 eV as passable, it gave 4 of 5 reported outcomes (3 of them inferred with DFT's help), but not the only one that was blocked, Au at bilayer silica. For K on graphene it gave a binding 46% (0.46 eV) stronger, and a height just over 7% lower, than those on graphite, against marks of 25% and 7%. It met our marks on 6 bond lengths in graphene's holes (1.2% off on average; 4 are EXAFS fits of N-doped carbon powders) and on adatoms' sites and magnetism (5 of 6 right, but not Co's site). The search can miss a lower path or minimum. A second one, with other random starts and twice the effort, moved 5 of 58 random cases' barriers by over 0.1 eV: one down by 0.4 eV (53%), and four up by 8 to 14%. Another learned potential led DFT to a barrier over 0.1 eV lower in 2 of 27 (by 4 to 5%), and to such a deeper minimum in 1 of 28 (by 7% of its binding). Cells about twice as large moved 10 barriers by 0.05 eV on average (1.5% of their mean, but 45% of the smallest), and their binding energies by up to 7%, though the cases that depend most on the k-mesh weren't among them. In 4 cases VASP, on the same structures, differed by up to 0.02 eV in the barrier (at most 8%) and up to 0.13 eV in the binding energy (29% of that one)."], "members": [{"member": "a 21.8° tilt boundary of pentagons and heptagons", "r²SCAN+rVV10": 1.15, "HSE06+rVV10": 0.74, "rev-vdW-DF2": 1.26, "RPBE": 0.58}, {"member": "a Stone–Wales defect", "r²SCAN+rVV10": 1.29, "HSE06+rVV10": 0.65, "rev-vdW-DF2": 1.71, "RPBE": 0.93}, {"member": "no defect", "r²SCAN+rVV10": 0.82, "HSE06+rVV10": 0.27, "rev-vdW-DF2": 0.78, "RPBE": 0.14}, {"member": "a single C vacancy", "r²SCAN+rVV10": 7.18, "HSE06+rVV10": 6.16, "rev-vdW-DF2": 7.58, "RPBE": 6.67}, {"member": "a single C vacancy whose 3 rim atoms are replaced by N", "r²SCAN+rVV10": 4.88, "HSE06+rVV10": 4.18, "rev-vdW-DF2": 4.93, "RPBE": 4.06}, {"member": "a divacancy", "r²SCAN+rVV10": 6.09, "HSE06+rVV10": 5.44, "rev-vdW-DF2": 5.47, "RPBE": 4.45}, {"member": "a divacancy rebuilt as three pentagons and three heptagons", "r²SCAN+rVV10": 2.15, "HSE06+rVV10": 1.86, "rev-vdW-DF2": 2.19, "RPBE": 1.55}, {"member": "a divacancy whose 4 rim atoms are replaced by N", "r²SCAN+rVV10": 7.69, "HSE06+rVV10": 7.0, "rev-vdW-DF2": 7.78, "RPBE": 6.65}, {"member": "a divacancy whose 4 rim atoms are replaced by O", "note": "In its deepest minimum the guest has opened a bond of the sheet, and pushed one O 2.0 Å from its site. That minimum still counts, as each atom keeps at least half of its bonds.", "r²SCAN+rVV10": 1.8, "HSE06+rVV10": 1.08, "rev-vdW-DF2": 1.72, "RPBE": 1.04}, {"member": "a divacancy whose 4 rim atoms each carry one H", "r²SCAN+rVV10": 1.87, "HSE06+rVV10": 0.64, "rev-vdW-DF2": 2.4, "RPBE": 1.41}, {"member": "a trivacancy", "r²SCAN+rVV10": 6.34, "HSE06+rVV10": 5.74, "rev-vdW-DF2": 6.24, "RPBE": 5.22}, {"member": "a four-atom hole (one C and its three neighbours)", "r²SCAN+rVV10": 3.94, "HSE06+rVV10": 3.19, "rev-vdW-DF2": 3.88, "RPBE": 2.83}, {"member": "a four-atom hole (one C and its three neighbours) whose 6 rim atoms each carry one H", "r²SCAN+rVV10": 2.04, "HSE06+rVV10": 1.56, "rev-vdW-DF2": 2.41, "RPBE": 1.7}, {"member": "a six-atom hole (one ring)", "r²SCAN+rVV10": 6.01, "HSE06+rVV10": 5.54, "rev-vdW-DF2": 6.72, "RPBE": 6.08}, {"member": "a six-atom hole (one ring) whose 6 rim atoms are replaced by N", "r²SCAN+rVV10": 4.4, "HSE06+rVV10": 3.85, "rev-vdW-DF2": 4.3, "RPBE": 3.65}, {"member": "a six-atom hole (one ring) whose 6 rim atoms are replaced by O", "note": "In its deepest minimum the guest has opened a bond of the sheet, and pushed one O 1.6 Å from its site. That minimum still counts, as each atom keeps at least half of its bonds.", "r²SCAN+rVV10": 1.25, "HSE06+rVV10": 0.73, "rev-vdW-DF2": 1.07, "RPBE": 0.5}, {"member": "a six-atom hole (one ring) whose 6 rim atoms each carry one F", "note": "In r²SCAN+rVV10 a minimum with an atom of the sheet out of its place lies 2.93 eV deeper.", "r²SCAN+rVV10": 1.04, "HSE06+rVV10": 0.38, "rev-vdW-DF2": 1.28, "RPBE": 0.53}, {"member": "a six-atom hole (one ring) whose 6 rim atoms each carry one H", "r²SCAN+rVV10": 1.29, "HSE06+rVV10": 0.74, "rev-vdW-DF2": 1.17, "RPBE": 0.66}], "agreement": {"margin": 0.1, "all methods": {"on_each_member's_sign": {"agree": 18, "disagree": 0}, "on_each_pair's_order": {"agree": 132, "disagree": 6, "too_close_to_tell": 15}}, "HSE06+rVV10 against r²SCAN+rVV10": {"on_each_member's_sign": {"agree": 18, "disagree": 0}, "on_each_pair's_order": {"agree": 141, "disagree": 0, "too_close_to_tell": 12}, "mean_difference": -0.638, "mean_absolute_difference_as_percent_of_the_mean_size": 18.7, "mean_absolute_difference_in_changes_between_members_as_percent_of_their_mean_size": 8.4}, "rev-vdW-DF2 against r²SCAN+rVV10": {"on_each_member's_sign": {"agree": 18, "disagree": 0}, "on_each_pair's_order": {"agree": 138, "disagree": 5, "too_close_to_tell": 10}, "mean_difference": 0.0922, "mean_absolute_difference_as_percent_of_the_mean_size": 7.0, "mean_absolute_difference_in_changes_between_members_as_percent_of_their_mean_size": 12.8}, "RPBE against r²SCAN+rVV10": {"on_each_member's_sign": {"agree": 18, "disagree": 0}, "on_each_pair's_order": {"agree": 141, "disagree": 2, "too_close_to_tell": 10}, "mean_difference": -0.699, "mean_absolute_difference_as_percent_of_the_mean_size": 20.8, "mean_absolute_difference_in_changes_between_members_as_percent_of_their_mean_size": 15.1}}}]}